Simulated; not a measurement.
{"formula": "VCo5Ni6", "space_group": "Immm", "property": "plasma frequency and Fermi velocity", "method": {"name": "r²SCAN", "program": "The DFT code and BoltzTraP2 26.3.1", "known_error": "In our tests on 28 metals, its plasma frequencies missed the measured ones by 13% in the median and were mostly too high, most of all in the magnets Fe and FeSn, at 1.7 and 2.6 times the measured."}, "notes": ["BoltzTraP2 interpolated the bands from 5375 irreducible k-points. The sums over the Fermi surface are at 300 K, without spin–orbit coupling. The plasma frequency is Drude's, unscreened. All electrons are taken to have one mean free path λ, which isn't calculated. Correlations that make electrons heavier are left out.", "These are the figures of the magnetic order that is given, and can change much with that order.", "The remaining notes are on the crystal's structure and ground state.", "r²SCAN puts the magnetic metals Cr, Fe and Co too low in energy beside many of their compounds, so one that has been made can seem unstable, most of all where that element is among its competing phases.", "r²SCAN can give a metal moments that are too large, or that the real one lacks, and can choose the wrong order."], "values": {"plasma_frequency_eV": 3.57, "rms_fermi_velocity_1e5_m_per_s": 2.8, "resistivity_times_mean_free_path_1e-16_ohm_m2": 13.0, "lowest_plasma_frequency_eV": 3.32, "highest_plasma_frequency_eV": 4.03, "resistivity_times_mean_free_path_along_best_axis_1e-16_ohm_m2": 10.7, "resistivity_times_mean_free_path_along_worst_axis_1e-16_ohm_m2": 14.6, "spin_polarisation_of_current_percent": 18}, "structure": {"cell": {"a": 3.381, "b": 7.243, "c": 10.58}, "sites": [["V", "2a", 0, 0, 0], ["Co", "2d", 0.5, 0, 0.5], ["Co", "4i", 0, 0, 0.3358], ["Co", "4j", 0.5, 0, 0.1686], ["Ni", "4h", 0, 0.2504, 0.5], ["Ni", "8l", 0, 0.2496, 0.1673]], "relaxed_in": "r²SCAN", "starting_structure": "a calculated one from the Alexandria database"}, "ground_state": {"method": "r²SCAN", "program": "dft", "energy_above_hull_meV_per_atom": 49, "magnetic_order": "ferrimagnetic"}, "notes_on_the_results": {"notes": ["The plasma frequency is 4.03 eV along b, 3.33 along a and 3.32 along c, with a root mean square of 3.57.", "The resistivity times λ is 10.7 × 10⁻¹⁶ Ω m² along b, 14.5 along a and 14.6 along c, with a harmonic mean of 13.0.", "The mean plasma frequency is 2.74 eV for the majority spin and 2.29 eV for the minority spin, which add in squares. In these sums the two spins have 0.18 and 0.49 states per eV and atom, with root-mean-square velocities of 4.15 and 2.10 × 10⁵ m/s. With one relaxation time, the current's spin polarisation is 18%, in favour of the majority spin."]}, "run_times": {"this_property": ["r²SCAN single point with band energies, 32 runs (12 atoms, 675 k-points, spin-polarised): from 22 s (bands at 292 k-points) to 2.0 min (bands at 336 k-points) on 16 vCPUs, summing to 24 min.", "BoltzTraP2, band interpolation and Boltzmann transport, 4 runs (12 atoms): from 9 s (19 bands, 120 irreducible k-points) to 38 s (21 bands, 2,044 irreducible k-points) on 4 vCPUs (AMD EPYC), summing to 72 s.", "BoltzTraP2, band interpolation and Boltzmann transport (12 atoms, 21 bands, 5,375 irreducible k-points): 1.7 min on 32 vCPUs (Intel Xeon).", "Together these used 7.5 vCPU-hours."]}}